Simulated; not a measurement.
{"formula": "Fe5CoPt4", "space_group": "Pmmm", "property": "relaxed structure and formation energy", "method": {"name": "r²SCAN", "program": "our DFT code", "known_error": "On magnetic metals in our tests, it missed measured formation enthalpies by 0.08 eV per atom and volumes by 2% on average. Its competing phases and elements may have used any of our builds. Put on one zero, their energies agreed within 0.13 meV per atom in nine of ten, but about one magnetic run in fifty ended in another state."}, "notes": ["A learned potential took the relaxation's first steps, and DFT finished it. No distortion of lower symmetry was looked for, except any that an order of spins or orbitals brings, so the crystal may be unstable against one.", "The values with spin–orbit coupling rest on a further run, with no atom moved and the spins started along c. All the others leave it out. In our tests on six compounds, our DFT code and VASP differed by 0.01 eV per atom on average in the coupling's effect on the formation energy.", "The hull is built from a list of measured and predicted phases of these elements, in the same method. Most of those were relaxed by a learned potential and then loosely by DFT, which in a few left the potential's cell as it was.", "In our tests the cohesive energies of 22 transition metals missed by 0.4 eV per atom on average, and a compound carries its elements' errors in proportion.", "The states at the Fermi level are averaged over about 0.1 eV.", "A label such as Fe1 counts that element's sites, in the structure's order.", "The formation energy is relative to ferromagnetic bcc Fe, ferromagnetic fcc Co (lower in r²SCAN than its usual form) and fcc Pt.", "Our list of phases has no other structure of this formula, so none was compared.", "r²SCAN puts the magnetic metals Cr, Fe and Co too low in energy beside many of their compounds, so one that has been made can seem unstable, most of all where that element is among its competing phases. In our tests, the formation energies of CoSb, Co₂P, Zr₂Co, HfCo₂, FeGe, FeSi and Cr₃Si lay about 0.1 to 0.2 eV per atom above measured ones, but those of Pt's alloys with Cr or Fe (CrPt₃, FePt, FePt₃ and Fe₃Pt) lay about as far below.", "r²SCAN can give a metal moments that are too large, or that the real one lacks, and can choose the wrong order."], "structure": {"cell": {"a": 2.747, "b": 3.594, "c": 13.674}, "sites": [["Fe", "1a", 0, 0, 0], ["Fe", "2q", 0, 0, 0.2059], ["Fe", "2q", 0, 0, 0.4103], ["Co", "1h", 0.5, 0.5, 0.5], ["Pt", "2t", 0.5, 0.5, 0.1018], ["Pt", "2t", 0.5, 0.5, 0.3063]], "relaxed_in": "r²SCAN", "before_relaxation": {"source": "a calculated one from the Alexandria database", "space_group": "Pmmm", "cell": {"a": 2.707, "b": 3.673, "c": 13.595}, "sites": [["Fe", "1a", 0, 0, 0], ["Fe", "2q", 0, 0, 0.2073], ["Fe", "2q", 0, 0, 0.4116], ["Co", "1h", 0.5, 0.5, 0.5], ["Pt", "2t", 0.5, 0.5, 0.1024], ["Pt", "2t", 0.5, 0.5, 0.3081]]}}, "values": {"formation_energy_eV_per_atom": -0.265, "energy_above_hull_meV_per_atom": 51, "cohesive_energy_eV_per_atom": 5.34, "band_gap_eV": 0.0, "states_at_fermi_level_per_eV_per_atom": 0.59, "unenhanced_sommerfeld_coefficient_mJ_per_K2_per_mol_of_atoms": 1.38, "density_g_per_cm3": 13.76, "volume_Å3_per_atom": 13.5, "magnetic_order": "ferromagnetic", "kind_of_order_is_decided_in_this_method": true, "net_moment_μB_per_formula_unit": 19.11, "formation_energy_with_spin_orbit_eV_per_atom": -0.253, "band_gap_with_spin_orbit_eV": 0.0, "states_at_fermi_level_with_spin_orbit_per_eV_per_atom": 0.61, "dimensions_of_bonding": 3, "is_polar": false, "nearest_neighbours_Å": {"Fe–Fe": 2.45, "Fe–Co": 2.57, "Fe–Pt": 2.65}, "neighbours": {"Fe1": "8 Pt at 2.66 Å and 4 Fe (2 at 2.75 and 2 at 2.82 Å) [cuboctahedron]", "Fe2": "8 Pt (4 at 2.65 and 4 at 2.67 Å) and 4 Fe (2 at 2.75, 1 at 2.79 and 1 at 2.82 Å) [cuboctahedron]", "Fe3": "4 Fe (1 at 2.45, 2 at 2.75 and 1 at 2.79 Å), 4 Co at 2.57 Å and 4 Pt at 2.67 Å [cuboctahedron]", "Co": "8 Fe at 2.57 Å, 2 Pt at 2.65 Å and 2 Co at 2.75 Å [cuboctahedron]", "Pt1": "8 Fe (4 at 2.66 and 4 at 2.67 Å) and 4 Pt (2 at 2.75, 1 at 2.78 and 1 at 2.80 Å) [cuboctahedron]", "Pt2": "8 Fe (4 at 2.65 and 4 at 2.67 Å), 1 Co at 2.65 Å and 3 Pt (2 at 2.75 and 1 at 2.80 Å) [cuboctahedron]"}, "lowest_mixture_of_other_formulas": [{"formula": "FePt", "space_group": "P4/mmm", "share_of_atoms": 0.8, "formation_energy_eV_per_atom": -0.341, "structure_is_from": "the Materials Project"}, {"formula": "FeCo", "space_group": "Pm-3m", "share_of_atoms": 0.2, "formation_energy_eV_per_atom": -0.219, "structure_is_from": "the Materials Project"}], "energy_above_that_mixture_meV_per_atom": 51}, "run_times": {"relaxation_and_ground_state": ["The learned potential PET-OMat, first guess at the structure, which DFT may not use (10 atoms): 13 s on 4 vCPUs (AMD EPYC).", "Our DFT code, r²SCAN single point, 11 runs (10 atoms): from 13 s (320 k-points, light settings) to 50 s (320 k-points, spin-polarised, light settings) on 4 vCPUs (AMD EPYC), summing to 5.8 min.", "Our DFT code, r²SCAN single point, 25 runs (spin-polarised): from 13 s (10 atoms, 432 k-points, light settings) to 59 s (20 atoms, 160 k-points, light settings) on 16 vCPUs, summing to 12 min.", "Our DFT code, r²SCAN relaxation, 3 runs (spin-polarised): from 21 s (10 atoms, 280 k-points, 5 steps) to 61 s (20 atoms, 140 k-points, 10 steps) on 16 vCPUs (AMD EPYC), summing to 1.8 min.", "Our DFT code, r²SCAN single point, 3 runs (20 atoms, 160 k-points, spin-polarised, light settings): 32 s to 7.5 min each on 16 vCPUs (AMD EPYC), summing to 8.8 min.", "Our DFT code, r²SCAN single point with band energies (10 atoms, 630 k-points, bands at 304 k-points, spin-polarised): 33 s on 16 vCPUs (AMD EPYC).", "Our DFT code, r²SCAN single point with density of states (10 atoms, 168 k-points, 1,344-point k-mesh for the density of states, spin-polarised): 30 s on 16 vCPUs (AMD EPYC).", "Our DFT code, r²SCAN+SOC single point with density of states (10 atoms, 168 k-points, 1,344-point k-mesh for the density of states): 66 s on 16 vCPUs (AMD EPYC).", "Together these used 7.1 vCPU-hours."]}}